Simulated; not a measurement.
{"formula": "CaNiAs", "space_group": "P-6m2", "property": "plasma frequency and Fermi velocity", "method": {"name": "r²SCAN", "program": "The DFT code and BoltzTraP2 26.3.1", "known_error": "In our tests on 28 metals, its plasma frequencies missed the measured ones by 13% in the median and were mostly too high, most of all in the magnets Fe and FeSn, at 1.7 and 2.6 times the measured."}, "notes": ["BoltzTraP2 interpolated the bands from 297 irreducible k-points. The sums over the Fermi surface are at 300 K, without spin–orbit coupling. The plasma frequency is Drude's, unscreened. All electrons are taken to have one mean free path λ, which isn't calculated. Correlations that make electrons heavier are left out."], "structure": {"cell": {"a": 3.98, "c": 4.223}, "sites": [["Ca", "1a", 0, 0, 0], ["Ni", "1d", "1/3", "2/3", 0.5], ["As", "1f", "2/3", "1/3", 0.5]], "relaxed_in": "r²SCAN", "starting_structure": "a calculated one from the Alexandria database"}, "values": {"plasma_frequency_eV": 4.7, "rms_fermi_velocity_1e5_m_per_s": 5.36, "resistivity_times_mean_free_path_1e-16_ohm_m2": 13.1, "lowest_plasma_frequency_eV": 2.25, "highest_plasma_frequency_eV": 5.53, "resistivity_times_mean_free_path_along_best_axis_1e-16_ohm_m2": 10.1, "resistivity_times_mean_free_path_along_worst_axis_1e-16_ohm_m2": 31.0}, "ground_state": {"method": "r²SCAN", "program": "dft", "energy_above_hull_meV_per_atom": 0, "magnetic_order": "none"}, "notes_on_the_results": {"notes": ["The plasma frequency is 5.53 eV in the ab plane and 2.25 along c, with a root mean square of 4.70. On their own k-mesh, these sums have 0.57 states per eV and atom at the Fermi level.", "The resistivity times λ is 10.1 × 10⁻¹⁶ Ω m² in the ab plane and 31.0 along c, with a harmonic mean of 13.1."]}, "run_times": {"this_property": ["r²SCAN single point with band energies, 3 runs (3 atoms, 900 k-points): from 11 s (bands at 114 k-points) to 15 s (bands at 320 k-points) on 4 vCPUs (AMD EPYC), summing to 37 s.", "BoltzTraP2, band interpolation and Boltzmann transport, 2 runs (3 atoms, 3 bands): 5 s (114 irreducible k-points) and 6 s (297 irreducible k-points) on 4 vCPUs (AMD EPYC).", "Together these used 3.2 vCPU-minutes."]}}